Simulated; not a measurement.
{"formula": "CsScPuBr6", "space_group": "C2", "property": "effective masses", "method": {"name": "r²SCAN+rVV10 without spin–orbit coupling or phonons, as the bare bands' conductivity masses, averaged over each edge's carriers at 300 K", "program": "The DFT code and BoltzTraP2 26.3.1"}, "notes": ["A carrier's mass is the harmonic mean over directions.", "The distance to the next band is the least at one k-point, among the states within 0.1 eV of the edge.", "A density-of-states mass is that of one band with both spins which would hold as many carriers.", "The moments are held in their order, which a real crystal may have lost at 300 K. Another order, even of nearly the same energy, can halve or double a heavy mass.", "Values are capped at 50 mₑ. A heavier mass is only rough, and the interpolation's noise can make it far too light.", "In reality an actinide's 5f bands are much changed by spin–orbit coupling and by correlation, which are left out, so the figures for any edge that is made of them are only a rough guide.", "Coordinates of k are in the reciprocal axes of the conventional cell.", "The remaining notes are on the crystal's structure and ground state.", "A partly filled 5f shell has several states in r²SCAN, and a calculation can end in one that is up to 0.1 eV per atom above the lowest, with another gap and another ranking of the magnetic orders. An order of the 5f electrons can distort a crystal far more here than it really does: in our tests it strained a cubic one by 3.5%.", "r²SCAN puts the filled 5f levels of plutonium too high and the empty ones too low, so the real gap may be much wider than r²SCAN's, as it was by 1.5 to 2 eV in our tests of three dioxides.", "r²SCAN+rVV10 can choose the wrong magnetic order, or give one to a crystal that really has none."], "caution": "Some of these results are doubtful; see the notes after them.", "structure": {"cell": {"a": 7.117, "b": 12.577, "c": 16.199, "beta": 90.11}, "sites": [["Cs", "2a", 0, 0, 0], ["Cs", "2b", 0, 0.014, 0.5], ["Sc", "4c", 0.0098, 0.3375, 0.7504], ["Pu", "4c", 0.0133, 0.6754, 0.25], ["Br", "4c", 0.1368, 0.4949, 0.848], ["Br", "4c", 0.144, 0.4935, 0.3468], ["Br", "4c", 0.1568, 0.1961, 0.8553], ["Br", "4c", 0.1627, 0.1949, 0.3471], ["Br", "4c", 0.1932, 0.8344, 0.8455], ["Br", "4c", 0.1986, 0.8344, 0.353]], "relaxed_in": "r²SCAN+rVV10", "starting_structure": "a calculated one from the Alexandria database"}, "values": {"electron_mass_mₑ": 13, "electron_masses_by_direction_mₑ": {"along a": 7.8, "along b": 9.9, "along c": "over 50"}, "electron_density_of_states_mass_mₑ": 8.2, "effective_density_of_conduction_states_at_300_K_per_cm3": 5.9e+20, "conduction_bottom_at": "near k = (0.32, 1, 0.13)", "distance_to_the_next_conduction_band_of_its_spin_eV": 0.0, "distance_to_the_conduction_bottom_of_the_other_spin_eV": 0.45, "hole_mass_mₑ": "over 50", "hole_masses_by_direction_mₑ": {"along a": 31, "along b": "over 50", "along c": "over 50"}, "hole_density_of_states_mass_mₑ": 10, "effective_density_of_valence_states_at_300_K_per_cm3": 8e+20, "valence_top_at": "Γ", "distance_to_the_next_valence_band_of_its_spin_eV": 0.0, "distance_to_the_valence_top_of_the_other_spin_eV": "over 3"}, "ground_state": {"method": "r²SCAN+rVV10", "program": "dft", "energy_above_hull_meV_per_atom": 55, "magnetic_order": "ferromagnetic", "kind_of_order_is_decided_in_this_method": false}, "notes_on_the_results": {"notes": ["Electrons, whose edge lies at a point near k = (0.32, 1, 0.13): 7.83 mₑ along a, 9.88 along b and 350 along c, with a harmonic mean of 12.9. Their density-of-states mass, that of one band with both spins which would hold as many carriers as all their valleys do, is 8.25 mₑ. At the edge's own wavevector, the next band of its spin lies 0.02 eV higher. Among the states within 0.1 eV of the edge, that vertical distance falls to zero. The other spin's edge lies about 0.45 eV higher.", "Holes, whose edge lies at Γ: 30.9 mₑ along a, 52 along b and 1900 along c, with a harmonic mean of 57. Their density-of-states mass, that of one band with both spins which would hold as many carriers as all their valleys do, is 10.0 mₑ. At the edge's own wavevector, the next band of its spin lies 0.01 eV lower. Among the states within 0.1 eV of the edge, that vertical distance falls to zero. The other spin's edge lies about 3.67 eV lower.", "The gap of these bands, 0.41 eV, is well under HSE06's, 0.85, so their edges may be other states than the real ones, or have other shapes.", "The remaining notes are on the crystal's structure and ground state.", "The crystal's relaxation began in space group P312 with 9 atoms in the primitive cell, and didn't keep that symmetry.", "The ground state's moments on plutonium are the spins alone, without the orbital moments that spin–orbit coupling brings. The real moments on plutonium, and their order, may be quite different, or they may vanish.", "The magnetic order is undecided, since an order that lay near or below parallel spins in rougher runs has no final run on this structure."], "on_the_method": {"known_error": "We have no test on magnets or on bands as narrow as its electrons' and holes', whose masses depend strongly on the functional, and whose real carriers often hop as small polarons."}}, "run_times": {"this_property": ["r²SCAN+rVV10 single point with band energies, 5 runs (18 atoms, 75 k-points, spin-polarised): from 5.4 min to 30 min (both of those: bands at 320 k-points) on 16 vCPUs, summing to 60 min.", "BoltzTraP2, band interpolation and Boltzmann transport (18 atoms, 16 bands, 142 irreducible k-points): 4 s on 4 vCPUs (AMD EPYC).", "Together these used 16 vCPU-hours."]}}